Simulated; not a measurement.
{"subject": "Diffusion of one Co adatom on Cu(111) with Pt in a quarter of its top layer", "series": ["Adatoms on Cu(111) with Pt in a quarter of its top layer, in which the adatom changes", "Co adatoms on Cu(111), with a solute in a quarter of its top layer, in which the solute changes"], "substrate": "The cell has Cu₆₀Pt₄ and one adatom, in 10.07 × 10.07 Å at 60°, and is 21.7 Å high. It was cut from the fcc crystal (a = 3.561 Å in r²SCAN+rVV10), with close-packed rows along x, and its lowest 32 atoms are held. The added element's arrangement is a chosen model, p(2×2), and wasn't compared with others, such as mixed, clustered or misfitted ones. The clean slab was relaxed in each semilocal method, also from one random shake, which found nothing lower by over 0.02 eV. No other reconstruction was tried, whatever the real face does.", "method": {"r²SCAN+rVV10": "Plane-wave PAW in the DFT code, with a cutoff of 570 eV (the middle of a smooth one), 3 × 3 k-points centred on Γ, Gaussian smearing of 0.15 eV extrapolated to zero, and a dipole correction. Spin is collinear, with a free moment. Each site and saddle is converged to 0.03 eV/Å on DFT's own forces, and each saddle's DFT curvature along its path is negative or nearly zero, unless a doubt says otherwise. Forces had an SCF tolerance of 1e-6 eV an atom, which is looser than the default. Each energy had the default, and the program's search for lower electronic states.", "PBEsol": "Converged in the same way at its own lattice constant (+0.1%), with a cutoff of 420 eV. Its points began at r²SCAN+rVV10's, and it had no search of its own for other sites or paths.", "RPBE": "Converged in the same way at its own lattice constant (+3.2%), with a cutoff of 420 eV. Its points began at r²SCAN+rVV10's, and it had no search of its own for other sites or paths.", "search": "The learned potential PET-OMat-S v1.0.0, corrected to this case's 21 r²SCAN+rVV10 points, proposed the structures. From 10 unlike places it found 2 sites and traced 3 paths between sites, and 6 exchanges with one surface atom, of which DFT followed the lowest if it came within about 0.6 eV of the hops. Every energy here is DFT's, but which sites a saddle joins, and the stability of each point in other directions, rest on that corrected potential. An exchange that DFT didn't follow can still end far below the adatom's lowest site.", "left_out": "The energies have no zero-point or thermal part, and no spin–orbit coupling. The cell is neutral, and the surface has no defects but those named."}, "known_errors": ["No measurement on a strained, capped, alloyed or partly covered metal was compared. Against 87 measured barriers on flat faces, mostly of metals, r²SCAN+rVV10's median error is 26% (0.08 eV), more often too high than too low, which misses our mark of 20%. Between cases that share an adatom or a substrate and differ by over 0.1 eV, it has the right order in 169 of 186 pairs, with a mean error of 47% of the mean difference. The measurements have errors too, and those of different laboratories sometimes differ severalfold. On the 67 that all three have, the median errors are 25% in r²SCAN+rVV10, 26% in PBEsol and 19% in RPBE.", "Against 26 measured adsorption energies of metal atoms, nearly all on metals, r²SCAN+rVV10's median error is 26% (0.53 eV; always guessing the measured median gives 15%), and it binds too strongly in 21. That misses our mark of 10%.", "A harder search from other starts, begun on another potential, was made for 24 random cases of this sort. It changed none of 31 barriers by over 0.03 eV, and 2 more had a value in only one of the searches. Rearranged structures are only met by chance, and it met one over 0.1 eV below the usual search's lowest in 1 of those cases. In one its lowest site was 1.6 eV (20%) higher.", "In 15 random cases on flat metals, two more layers with a finer k-mesh and more vacuum changed barriers by a mean of 0.01 eV (2% of their mean size) and at most 0.03 eV, and adsorption energies by a mean of 0.04 eV (1% or less of their mean size) and at most 0.14 eV. In 1 case the larger cell gave no barrier. In one more the two cells' lowest sites were unlike structures, 2.8 eV apart.", "In 11 random cases on flat metals, a wider cell changed barriers by a mean of 0.01 eV (3% of their mean size) and at most 0.07 eV, and adsorption energies by a mean of 0.04 eV (1% of their mean size) and at most 0.11 eV. In one more the two cells' lowest sites were unlike structures, 1.1 eV apart."], "meanings": "An adsorption energy is from the clean slab and the free atom, and is negative where the atom binds. A barrier for hopping is the highest saddle on the lowest route that was found from the adatom's lowest site to a copy of it, less that site's energy. A structure counts as rearranged, and not as a site, if an atom of the slab has left its place, or if the adatom lies over 2 Å below where it would touch the slab from above (by covalent radii).", "energies_eV": {"barrier for hopping, in the easiest direction": {"r²SCAN+rVV10": 0.18, "PBEsol": 0.241, "RPBE": 0.244}, "adsorption energy": {"r²SCAN+rVV10": -3.176, "PBEsol": -3.416, "RPBE": -2.459}}, "agreement_between_methods": ["The barrier for hopping spans 0.064 eV among these 3 methods, or 29% of their mean size.", "The adsorption energy spans 0.957 eV among these 3 methods, or 32% of their mean size.", "They agree on the sign of each energy that more than one of them gives."], "rates_per_second": {"about": "At 25, 100, 250 and 400 °C, for crossing one copy of that saddle from the site that its barrier counts from, by transition-state theory with no tunnelling or recrossing. Every method takes r²SCAN+rVV10's prefactors, which treat the adatom alone, on a held slab, as a quantum harmonic oscillator. The prefactors haven't been checked against measurements, and an error of 0.1 eV in a barrier changes a rate 49-fold at 25 °C and 5.6-fold at 400 °C.", "hopping, in the easiest direction": {"prefactor": "2.6e12, 2.6e12, 2.6e12, 2.6e12 (from vibrations of 2.6, 2.7 and 6.2 THz at the site, and 2.9 and 5.9 THz across the saddle)", "r²SCAN+rVV10": "2.4e9, 9.8e9, 4.8e10, 1.2e11", "PBEsol": "2.2e8, 1.5e9, 1.3e10, 4.1e10", "RPBE": "2.0e8, 1.3e9, 1.2e10, 3.9e10", "fastest_over_slowest": "12, 7.3, 4.1, 3"}}, "routes_in_r²SCAN+rVV10": {"barrier for hopping, in the easiest direction": "Routes of this height span the whole plane. On the corrected potential one of them has 3 moves, of 1.6, 2.3 and 1.6 Å, and advances by (5.0, 0.0) Å."}, "sites_and_saddles_in_r²SCAN+rVV10": {"lowest site": {"place": "an fcc hollow (above no atom of the second layer)", "nearest_neighbours_A": "2 Cu at 2.39, 1 Pt at 2.44", "height_over_the_clean_slab's_outermost_atom_A": 1.87, "most_displaced_atom_of_the_slab": "Cu, by 0.06 Å", "adatom's_Bader_charge_e": 0.35, "adatom's_Hirshfeld_moment_muB": 2.23, "cell's_moment_muB": 2.49, "change_in_the_work_function_eV": -0.62, "atoms_around_the_adatom_A": "Co 0.00 0.00 0.00; Cu -0.12 1.43 -1.91; Cu 1.18 -0.83 -1.91; Pt -1.37 -0.79 -1.86; Cu 2.39 1.38 -1.83; Cu -2.63 1.39 -1.85; Cu -0.11 -2.97 -1.85; Cu 1.15 0.66 -3.97"}, "saddle of the hop": {"energy_over_the_lowest_site_eV": 0.18, "place": "an fcc hollow (above no atom of the second layer)", "nearest_neighbours_A": "1 Cu at 2.34, 2 Cu at 2.38", "height_over_the_clean_slab's_outermost_atom_A": 1.77, "most_displaced_atom_of_the_slab": "Cu, by 0.11 Å", "adatom's_Bader_charge_e": 0.31, "adatom's_Hirshfeld_moment_muB": 2.11, "cell's_moment_muB": 2.22, "change_in_the_work_function_eV": -0.57, "adatom's_rough_share_of_the_motion_along_the_path": 0.78, "atoms_around_the_adatom_A": "Co 0.00 0.00 0.00; Cu -1.22 -0.70 -1.86; Cu 1.39 -0.68 -1.81; Cu 0.10 1.55 -1.81; Pt 0.10 -2.84 -1.76; Pt -2.41 1.51 -1.76; Pt 2.62 1.52 -1.77; Cu 0.10 -1.39 -3.90; Cu -1.16 0.78 -3.90; Cu -3.70 -0.67 -1.78; Cu -2.43 -2.87 -1.78; Cu 1.35 0.78 -3.90"}, "other site 1": {"energy_over_the_lowest_site_eV": 0.002, "place": "an hcp hollow (above an atom of the second layer)", "nearest_neighbours_A": "2 Cu at 2.39, 1 Pt at 2.45", "height_over_the_clean_slab's_outermost_atom_A": 1.88, "most_displaced_atom_of_the_slab": "Cu, by 0.06 Å", "adatom's_Bader_charge_e": 0.35, "adatom's_Hirshfeld_moment_muB": 2.25, "cell's_moment_muB": 2.56, "change_in_the_work_function_eV": -0.63, "atoms_around_the_adatom_A": "Co 0.00 0.00 0.00; Cu -1.30 0.61 -1.92; Cu 1.30 0.61 -1.91; Pt 0.00 -1.59 -1.86; Cu 0.00 2.75 -1.84; Cu -2.52 -1.59 -1.86; Cu 2.52 -1.59 -1.86; Cu 0.00 -0.13 -4.01"}}, "clean_surface": {"work_function_eV": {"r²SCAN+rVV10": 5.14, "PBEsol": 5.17, "RPBE": 4.83}, "top_layer's_d_band_centre_from_the_Fermi_level_eV": {"r²SCAN+rVV10": {"Cu": -2.5, "Pt": -2.68}}}, "free_atom": {"moment_muB": {"r²SCAN+rVV10": 3.0, "PBEsol": 3.0, "RPBE": 3.0}}, "run_times": ["r²SCAN+rVV10 relaxation of a bulk metal in the DFT code (1 atoms): 8 s on 8 vCPUs (AMD EPYC).", "r²SCAN+rVV10 relaxation of a clean slab (64 atoms): 454 s on 16 vCPUs (AMD EPYC).", "search for sites and paths on the learned potential PET-OMat-S v1.0.0 (65 atoms): 157 s on 8 vCPUs (AMD EPYC).", "r²SCAN+rVV10 single points that steer the search in the DFT code, 5 runs (65 atoms): 21 to 39 s each on one H100.", "search for sites and paths on the learned potential PET-OMat-S v1.0.0, corrected to the DFT points so far, 3 runs (65 atoms): 126 to 284 s each on 8 vCPUs (AMD EPYC).", "r²SCAN+rVV10 points that settle a minimum, and its search for lower states, in the DFT code, 2 runs (65 atoms): 79 to 95 s each on one H100.", "r²SCAN+rVV10 points that settle a saddle, and its search for lower states, in the DFT code, 3 runs (65 atoms): 71 to 143 s each on one H100.", "r²SCAN+rVV10 single point of a clean slab, with the search for lower states, in the DFT code (64 atoms): 638 s on 16 vCPUs (Intel Xeon).", "r²SCAN+rVV10 states of a free atom in the DFT code (1 atoms): 275 s on 8 vCPUs (AMD EPYC).", "r²SCAN+rVV10 single points for the adatom's vibrations in the DFT code, 2 runs (65 atoms): 59 to 89 s each on one H100.", "PBEsol relaxation of a bulk metal in the DFT code (1 atoms): 7 s on 8 vCPUs (AMD EPYC).", "PBEsol relaxation of a clean slab, 2 runs (64 atoms): 19 to 173 s each on 16 vCPUs (AMD EPYC, Intel Xeon).", "PBEsol single point of a clean slab, with the search for lower states, in the DFT code (64 atoms): 153 s on 16 vCPUs (AMD EPYC).", "PBEsol states of a free atom in the DFT code (1 atoms): 26 s on 8 vCPUs (AMD EPYC).", "PBEsol points that settle a minimum, and its search for lower states, in the DFT code, 2 runs (65 atoms): 27 to 35 s each on one H100.", "PBEsol points that settle a saddle, and its search for lower states, in the DFT code, 2 runs (65 atoms): 38 to 68 s each on one H100.", "RPBE relaxation of a bulk metal in the DFT code (1 atoms): 6 s on 8 vCPUs (AMD EPYC).", "RPBE relaxation of a clean slab, 2 runs (64 atoms): 16 to 465 s each on 16 vCPUs (AMD EPYC, Intel Xeon).", "RPBE single point of a clean slab, with the search for lower states, in the DFT code (64 atoms): 203 s on 16 vCPUs (Intel Xeon).", "RPBE states of a free atom in the DFT code (1 atoms): 30 s on 8 vCPUs (AMD EPYC).", "RPBE points that settle a minimum, and its search for lower states, in the DFT code, 2 runs (65 atoms): 35 to 37 s each on one H100.", "RPBE points that settle a saddle, and its search for lower states, in the DFT code, 2 runs (65 atoms): 48 to 93 s each on one H100."]}